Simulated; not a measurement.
{"film": "organosilicate glass (SiCOH) with CH₂ as a quarter of its bridges", "guest": "Co", "charge": "+1", "method": "Plane-wave PAW DFT in our DFT code, at Γ, in fixed periodic cells with one added atom of the guest. Many starts were proposed by a learned potential, and r²SCAN found every structure here, with a cutoff of 330 eV, coarse grids and a held total spin. Energies are single points at those structures, with a free spin and the program's search for lower electronic states, in r²SCAN, r²SCAN+rVV10 and PBEsol at 570 eV, and in HSE06 and DD-PBE0 at 510 eV. (The cutoffs are smooth, and the program's warnings quote their upper ends, 10% higher.) Another method may prefer another site, spin or path than r²SCAN's. DD-PBE0 is PBE0 with 1/ε∞ of exact exchange, here 0.44. A full shell with a wide gap was tested for a magnetic state only in r²SCAN. There is no spin–orbit coupling, and no thermal or zero-point term. A cell's highest filled and lowest empty Kohn–Sham levels are given where they lie at the guest, shifted for its images, which can put them outside the gap.", "cells": "The film is modelled by 5 periodic cells, with no surface, which were chosen from 12 for a low energy and a wide gap. Each was built from chosen groups, with no dangling bond, by Wooten, Winer and Weaire's bond switching on our own rough springs, at a chosen 1.75 g/cm³, so its chemistry is assumed, and a deposited film has more defects. The learned potential PET-MAD-S 1.6 then relaxed each, with or without a brief anneal, and kept whichever of 50 or more local disturbances lowered it, and r²SCAN+rVV10 relaxed it to zero stress. This record uses 3 of them.", "check_against_measurements": "This film and charge haven't been checked. In the method's main check, which it missed, singly charged ions' barriers in SiO₂ and As₂Se₃ were about a quarter too low. Six looser comparisons were from 56% too low to 31% too high, and four disputed or doubtful measurements were missed by factors of 2 to 9.", "known_errors": "Cells' barriers scatter by a median 21% of their mean. A missed chain leaves a barrier too high, and a missed site too low. Searched twice as hard from another seed, 11 barriers under 2.8 eV moved by a mean of 7% (37% at worst). Higher ones are usually too high: 11 moved by a mean of 12% (39% at worst), mostly downwards. The RPA, at r²SCAN's structures, differed from 113 full shells' barriers by a mean of 4%, and VASP's r²SCAN from 14 barriers by 1%. In cells four times as large, 9 barriers at charge +1 moved by a mean of 1.4%, and 3 other saddles weren't found again. Real films have rarer and deeper traps, and other defects, than a few small cells do.", "film_alone": {"atoms_in_a_cell": {"Si": 32, "C": 16, "O": 48, "H": 32}, "density_g_per_cm3": 1.85, "r²SCAN_permittivity_at_Γ_as_a_median_of_three_cells": {"static": 3.51, "optical": 2.25}, "gap_at_Γ_eV": {"r²SCAN": 5.6, "r²SCAN+rVV10": 5.43, "PBEsol": 5.04, "HSE06": 6.34, "DD-PBE0": 8.67}}, "definitions": "A cell's barrier is the highest top on the lowest chain of hops found that takes the guest from its lowest site to a site at least 10 Å away, and counts from the lowest site. The search, in r²SCAN, pulled the guest from the low sites in many directions, ran elastic bands between some of them, converged the saddles that mattered, and relaxed to both sides of each. The other methods were run only at the first site and r²SCAN's one or two highest tops, so they can miss their own highest. It's that atom's own barrier, with no field and no other defect. The charge is the whole cell's, and the barrier has no correction for its images. The film's strain energy is that of its atoms as they stand, with the guest taken away, over the untouched film. Its lasting change compares the last site with the first, each emptied and relaxed. Two of the film's atoms count as bonded up to 0.33 Å over their covalent radii's sum, unless both are Si, Ge, B or P and they share two or more N, O or C neighbours. A bond is listed as broken or made only if their distance also changes by over 0.5 Å, and a metal's contacts with metals, Si or Ge aren't listed.", "this_charge's_mean_energy_over_the_stablest_at_mid-gap_eV": {"r²SCAN": 0.0, "HSE06": 0.0}, "mean_barrier_eV": {"r²SCAN": 0.82, "r²SCAN+rVV10": 0.85, "PBEsol": 0.84, "HSE06": 0.69, "DD-PBE0": 0.65}, "methods_spread_percent_of_r²SCAN's": 24, "methods_agree_on_the_cells'_order": false, "rates": {"about": "log₁₀ of the rate a second of such a move, from each method's mean barrier, with an assumed prefactor of 10¹³ a second, no field, and the film and the charge unchanged. An error of 0.2 eV is 1.5 powers of ten at 400 °C.", "100 °C": {"r²SCAN": 1.9, "r²SCAN+rVV10": 1.5, "PBEsol": 1.7, "HSE06": 3.7, "DD-PBE0": 4.2, "r²SCAN's_slowest_and_fastest_cells": [0.4, 2.8]}, "400 °C": {"r²SCAN": 6.9, "r²SCAN+rVV10": 6.6, "PBEsol": 6.7, "HSE06": 7.8, "DD-PBE0": 8.1, "r²SCAN's_slowest_and_fastest_cells": [6.0, 7.3]}}, "by_cell": {"cell 1": {"search": "287 pulls and 10 bands met 66 sites and 25 converged saddles, in 7,546 force calls, of which the last 3,879 gained little or nothing.", "barrier_eV": {"r²SCAN": 0.76, "r²SCAN+rVV10": 0.79, "PBEsol": 0.55, "HSE06": 0.71, "DD-PBE0": 0.72}, "r²SCAN": {"lowest_site": {"film's_bonds_changed": "none", "neighbours_Å": "O 1.95, O 1.96, O 2.33", "guest's_Bader_charge_e": 0.78, "cell's_moment_μB": 2.0, "guest's_Hirshfeld_moment_μB": 1.93, "highest_filled_level": {"over_the_film's_valence_edge_eV": 1.23, "share_on_the_guest": 0.87}, "lowest_empty_level": {"over_the_film's_valence_edge_eV": 3.88, "share_on_the_guest": 0.88}, "film's_strain_energy_eV": 0.54, "atoms_within_3.6_Å_of_the_guest_xyz": "O -0.74 -1.76 0.38; O 0.80 1.77 -0.24; O -0.06 1.13 2.04; Si 0.53 2.44 1.27; H 2.01 -2.15 0.24; Si -2.06 -1.79 1.42; Si -0.10 -3.03 -0.58; H -2.33 1.76 -1.30; O -1.70 -0.79 2.64; O -0.37 -2.67 -2.12; O -2.01 -0.76 -2.68; Si 1.94 2.56 -1.23; H -0.98 2.62 -2.00; Si -1.15 0.64 3.19; C 1.67 -3.12 -0.13; O -3.29 -1.23 0.53"}, "highest_top": {"distance_from_the_lowest_site_Å": 8.2, "film's_bonds_changed_since_then": "none", "neighbours_Å": "O 2.00, O 2.00, O 2.18, O 2.49", "guest's_Bader_charge_e": 0.79, "cell's_moment_μB": 2.0, "guest's_Hirshfeld_moment_μB": 1.86, "highest_filled_level": {"over_the_film's_valence_edge_eV": 1.81, "share_on_the_guest": 0.91}, "lowest_empty_level": {"over_the_film's_valence_edge_eV": 4.09, "share_on_the_guest": 0.58}, "film's_strain_energy_eV": 0.7, "atoms_within_3.6_Å_of_the_guest_xyz": "O -0.92 1.76 0.23; O 1.26 -1.53 -0.26; O -0.32 -0.63 -2.07; H 1.72 1.23 1.17; Si -0.64 1.51 1.85; O -1.39 0.07 2.06; Si 0.75 -1.87 -1.80; C 1.17 1.34 2.13; H 1.70 1.43 -1.86; O 1.06 -1.45 2.38; Si -2.09 2.04 -0.89; Si 1.66 -2.31 1.14; Si -0.31 0.76 -3.03; O -1.38 1.78 -2.33; C 1.46 1.25 -2.91; O -3.32 1.02 -0.75; Si 1.65 -0.13 3.18"}, "hops": [{"top_eV": 0.61, "neighbours_at_the_top_Å": "H 1.79, O 2.18, O 2.44", "next_site_eV": 0.5, "neighbours_there_Å": "H 1.83, O 2.18, O 2.26, O 2.40, Si 2.55", "guest_moves_Å": 2.0, "film's_largest_move_Å": 0.3, "lesser_sites_passed": 1}, {"top_eV": 0.68, "neighbours_at_the_top_Å": "H 1.80, H 1.93, O 2.15, O 2.21, O 2.35", "next_site_eV": 0.19, "neighbours_there_Å": "H 1.82, H 1.83, O 2.13, O 2.35, O 2.45", "guest_moves_Å": 3.3, "film's_largest_move_Å": 0.5, "lesser_sites_passed": 2}, {"top_eV": 0.53, "neighbours_at_the_top_Å": "H 1.87, O 2.14, O 2.18, O 2.24", "next_site_eV": 0.31, "neighbours_there_Å": "O 2.08, O 2.12, O 2.17, O 2.29", "guest_moves_Å": 2.0, "film's_largest_move_Å": 0.4}, {"top_eV": 0.65, "neighbours_at_the_top_Å": "O 1.95, O 2.01", "next_site_eV": 0.19, "neighbours_there_Å": "O 2.09, O 2.12, O 2.18, O 2.24", "guest_moves_Å": 3.2, "film's_largest_move_Å": 0.4, "lesser_sites_passed": 1}, {"top_eV": 0.76, "neighbours_at_the_top_Å": "O 2.00, O 2.00, O 2.18, O 2.49", "next_site_eV": 0.52, "neighbours_there_Å": "H 1.85, O 1.99, O 2.00, O 2.31", "guest_moves_Å": 2.1, "film's_largest_move_Å": 0.3}, {"top_eV": 0.66, "neighbours_at_the_top_Å": "H 1.73, H 1.82, O 2.08", "next_site_eV": 0.29, "neighbours_there_Å": "H 1.94, O 2.00, O 2.01, O 2.43", "guest_moves_Å": 2.3, "film's_largest_move_Å": 0.3, "lesser_sites_passed": 1}], "film's_bonds_changed_at_the_end": "none", "lasting_change_in_the_film_eV": 0.0}}, "cell 2": {"search": "136 pulls and 17 bands met 53 sites and 15 converged saddles, in 5,617 force calls, of which the last 4,006 gained little or nothing.", "barrier_eV": {"r²SCAN": 0.93, "r²SCAN+rVV10": 0.96, "PBEsol": 1.05, "HSE06": 0.69, "DD-PBE0": 0.61}, "r²SCAN": {"lowest_site": {"film's_bonds_changed": "none", "neighbours_Å": "O 1.92, O 1.96, O 2.20", "guest's_Bader_charge_e": 0.78, "cell's_moment_μB": 2.0, "guest's_Hirshfeld_moment_μB": 1.93, "highest_filled_level": {"over_the_film's_valence_edge_eV": 1.03, "share_on_the_guest": 0.93}, "lowest_empty_level": {"over_the_film's_valence_edge_eV": 3.52, "share_on_the_guest": 0.86}, "film's_strain_energy_eV": 0.57, "atoms_within_3.6_Å_of_the_guest_xyz": "O -1.26 -1.45 0.13; O 1.59 1.15 0.00; O -0.37 1.66 1.40; H 1.69 -2.09 0.20; Si 1.08 2.35 1.09; Si -0.55 -2.64 1.12; H -2.05 1.89 -1.01; H -0.07 2.01 -2.18; Si -2.93 -1.29 -0.11; C 1.25 -2.89 0.81; Si 2.98 1.31 -0.91; Si -1.54 1.73 2.58; O -1.95 0.22 2.97; O -0.93 -2.19 2.64; O -3.49 -0.11 0.79"}, "highest_top": {"distance_from_the_lowest_site_Å": 4.4, "film's_bonds_changed_since_then": "none", "neighbours_Å": "O 2.06, O 2.12", "guest's_Bader_charge_e": 0.83, "cell's_moment_μB": 2.0, "guest's_Hirshfeld_moment_μB": 1.95, "highest_filled_level": {"over_the_film's_valence_edge_eV": 1.29, "share_on_the_guest": 0.94}, "lowest_empty_level": {"over_the_film's_valence_edge_eV": 2.44, "share_on_the_guest": 0.6}, "film's_strain_energy_eV": 0.42, "atoms_within_3.6_Å_of_the_guest_xyz": "O -0.01 0.83 -1.88; O -0.10 2.11 0.19; O -1.99 -0.73 -1.86; Si 0.01 2.42 -1.46; Si -0.87 -0.13 -2.88; H -1.59 0.22 2.65; O 2.73 0.41 -1.48; H 2.25 -2.11 0.58; O 0.14 -3.05 -1.47; H -1.82 -1.53 2.42; Si -0.17 3.23 1.39"}, "hops": [{"top_eV": 0.9, "neighbours_at_the_top_Å": "H 2.01, O 2.03, O 2.46", "next_site_eV": 0.63, "neighbours_there_Å": "O 2.04, O 2.05, O 2.21", "guest_moves_Å": 3.6, "film's_largest_move_Å": 0.3, "lesser_sites_passed": 1}, {"top_eV": 0.93, "neighbours_at_the_top_Å": "O 2.06, O 2.12", "next_site_eV": 0.37, "neighbours_there_Å": "O 2.05, O 2.06, O 2.19", "guest_moves_Å": 2.5, "film's_largest_move_Å": 0.4}, {"top_eV": 0.5, "neighbours_at_the_top_Å": "O 2.02, O 2.03", "next_site_eV": 0.03, "neighbours_there_Å": "O 1.94, O 1.97, O 2.31", "guest_moves_Å": 2.8, "film's_largest_move_Å": 0.2}, {"top_eV": 0.68, "neighbours_at_the_top_Å": "O 2.16, O 2.18, O 2.26", "next_site_eV": 0.41, "neighbours_there_Å": "H 1.74, O 2.02, O 2.23, O 2.37, Si 2.52", "guest_moves_Å": 3.1, "film's_largest_move_Å": 0.9, "lesser_sites_passed": 1}, {"top_eV": 0.61, "neighbours_at_the_top_Å": "H 1.88, O 1.94, O 2.08, Si 2.37, O 2.41", "next_site_eV": 0.29, "neighbours_there_Å": "H 1.70, H 1.97, O 1.97, O 2.14", "guest_moves_Å": 2.5, "film's_largest_move_Å": 0.6}], "film's_bonds_changed_at_the_end": "none", "lasting_change_in_the_film_eV": 0.0}}, "cell 3": {"search": "178 pulls and 12 bands met 46 sites and 11 converged saddles, in 4,786 force calls, of which the last 3,876 gained little or nothing.", "barrier_eV": {"r²SCAN": 0.76, "r²SCAN+rVV10": 0.79, "PBEsol": 0.93, "HSE06": 0.67, "DD-PBE0": 0.63}, "r²SCAN": {"lowest_site": {"film's_bonds_changed": "none", "neighbours_Å": "H 1.78, O 2.14, O 2.16, O 2.30, O 2.33", "guest's_Bader_charge_e": 0.83, "cell's_moment_μB": 2.0, "guest's_Hirshfeld_moment_μB": 1.89, "highest_filled_level": {"over_the_film's_valence_edge_eV": 1.86, "share_on_the_guest": 0.91}, "film's_strain_energy_eV": 0.57, "atoms_within_3.6_Å_of_the_guest_xyz": "H -1.18 1.13 0.72; O -0.28 0.79 -1.97; O 1.17 -0.55 1.73; O 1.16 -1.71 -1.00; O -1.31 -1.90 -0.35; C -1.33 0.83 1.82; Si -0.17 -0.34 2.68; O 1.67 1.99 -0.87; Si 0.02 -2.80 -0.62; Si 1.22 1.42 -2.34; H -1.26 1.82 2.29; Si 2.70 -1.20 -1.33; Si -1.82 0.88 -2.56; O 3.22 -0.53 0.07; Si 2.81 -0.65 1.62; O -2.77 1.49 -1.39; O -0.90 -1.77 2.84; O -3.42 -0.70 0.55; H -1.85 -1.58 -2.66"}, "highest_top": {"distance_from_the_lowest_site_Å": 9.4, "film's_bonds_changed_since_then": "none", "neighbours_Å": "O 2.09, O 2.17, O 2.32", "guest's_Bader_charge_e": 0.8, "cell's_moment_μB": 2.0, "guest's_Hirshfeld_moment_μB": 1.93, "highest_filled_level": {"over_the_film's_valence_edge_eV": 1.87, "share_on_the_guest": 0.93}, "lowest_empty_level": {"over_the_film's_valence_edge_eV": 3.39, "share_on_the_guest": 0.48}, "film's_strain_energy_eV": 0.47, "atoms_within_3.6_Å_of_the_guest_xyz": "O 0.59 -1.57 1.25; O 0.91 1.78 0.85; O 2.32 -0.12 -0.06; O -0.94 0.59 -2.50; Si 2.14 -1.59 0.66; O -0.60 2.67 -0.99; Si 2.51 1.40 0.58; H -2.09 -1.54 1.54; Si -0.15 3.01 0.53; Si -0.28 2.08 -2.45; H -1.90 -2.83 0.35; O -1.44 2.81 1.47; O 2.20 -2.68 -0.52; O 1.33 1.98 -2.60; C -1.92 -2.62 1.42; Si -0.19 -2.85 2.10"}, "hops": [{"top_eV": 0.49, "neighbours_at_the_top_Å": "H 1.71, O 2.13, H 2.17, O 2.19, O 2.26", "next_site_eV": 0.3, "neighbours_there_Å": "H 1.81, O 2.11, O 2.17, O 2.23", "guest_moves_Å": 2.4, "film's_largest_move_Å": 0.6, "lesser_sites_passed": 2}, {"top_eV": 0.74, "neighbours_at_the_top_Å": "O 2.11, O 2.17, O 2.40, O 2.50", "next_site_eV": 0.31, "neighbours_there_Å": "O 2.17, O 2.18, O 2.20, O 2.23", "guest_moves_Å": 2.8, "film's_largest_move_Å": 0.6, "lesser_sites_passed": 1}, {"top_eV": 0.41, "neighbours_at_the_top_Å": "H 2.07, O 2.09, O 2.09, O 2.33, O 2.39", "next_site_eV": 0.21, "neighbours_there_Å": "H 1.78, O 2.11, H 2.12, O 2.15, O 2.21", "guest_moves_Å": 1.5, "film's_largest_move_Å": 0.6}, {"top_eV": 0.67, "neighbours_at_the_top_Å": "H 1.82, H 1.86, O 2.06, Si 2.54", "next_site_eV": 0.3, "neighbours_there_Å": "O 2.02, O 2.15, O 2.26", "guest_moves_Å": 3.4, "film's_largest_move_Å": 0.4, "lesser_sites_passed": 2}, {"top_eV": 0.76, "neighbours_at_the_top_Å": "O 2.09, O 2.17, O 2.32", "next_site_eV": 0.43, "neighbours_there_Å": "O 2.16, O 2.17, O 2.23, O 2.35", "guest_moves_Å": 4.3, "film's_largest_move_Å": 0.4, "lesser_sites_passed": 1}], "film's_bonds_changed_at_the_end": "none", "lasting_change_in_the_film_eV": 0.0}}}, "run_times": ["further relaxations at one charge, in r²SCAN at the searches' cutoff, in our DFT code, 3 runs (129 atoms): 3,024 to 6,085 s each on 16 vCPUs (Intel Xeon).", "a stretch of the search for hops, in r²SCAN at the searches' cutoff, in our DFT code, 9 runs (129 atoms): 7,783 to 8,872 s each on 16 vCPUs (AMD EPYC, AMD EPYC 9755, Intel Xeon).", "a stretch of the search for hops, in r²SCAN at the searches' cutoff, in our DFT code, 3 runs (129 atoms): 673 to 1,965 s each on one H100.", "single points in r²SCAN, with the search for lower states, in our DFT code, 9 runs (128 to 129 atoms): 199 to 2,106 s each on 8 vCPUs (AMD EPYC, Intel Xeon).", "single points in r²SCAN, then r²SCAN+rVV10, then PBEsol, with the search for lower states, in our DFT code, 9 runs (129 atoms): 338 to 771 s each on 8 vCPUs (AMD EPYC, Intel Xeon).", "single points in HSE06, then DD-PBE0, with the search for lower states, in our DFT code, 7 runs (129 atoms): 44 to 70 s each on one H100.", "single points in HSE06, then DD-PBE0, with the search for lower states, in our DFT code, 2 runs (129 atoms): 1,490 to 1,799 s each on 16 vCPUs (Intel Xeon).", "relaxations of the film with the guest taken out, in r²SCAN at the searches' cutoff, in our DFT code, 3 runs (128 atoms): 164 to 471 s each on 4 vCPUs (AMD EPYC, Intel Xeon).", "bands that could complete a lower chain, in r²SCAN at the searches' cutoff, in our DFT code (129 atoms): 201 s on one H100."]}